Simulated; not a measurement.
{"formula": "ScTi2Zn6", "space_group": "P6/mmm", "property": "magnetic moments under pressure", "method": {"name": "r²SCAN, from cells of slightly less and more volume with the shape and atoms relaxed, at 0 K", "program": "dft", "known_error": "In our tests of r²SCAN on three strongly magnetic metals, the net moment's fall with pressure was within 12% of the measured one in two of them, but three times too small in YFe₂, and in 29 crystals whose d ln m/d ln V was 1 or more, another meta-GGA found no magnetic order in half, and typically differed by a factor of two in the rest."}, "notes": ["The remaining notes are on the crystal's structure and ground state.", "r²SCAN can give a metal moments that are too large, or that the real one lacks, and can choose the wrong order."], "values": {"log_moment_slope_with_log_volume": 2.01, "hydrostatic_bulk_modulus_GPa": 99.2}, "structure": {"cell": {"a": 7.38, "c": 2.983}, "sites": [["Sc", "1a", 0, 0, 0], ["Ti", "2c", "1/3", "2/3", 0], ["Zn", "6k", 0.3366, 0, 0.5]], "relaxed_in": "r²SCAN", "starting_structure": "a calculated one from the Alexandria database"}, "ground_state": {"method": "r²SCAN", "program": "dft", "energy_above_hull_meV_per_atom": 47, "magnetic_order": "antiferromagnetic"}, "notes_on_the_results": {"notes": ["With 2% less and more volume (steps of 0.02 in ln V), and the shape and atoms relaxed, in the same magnetic order, the pressure changes by +2.07 and −1.90 GPa, which is a bulk modulus of 99.2 GPa. Each 1% of volume changes a by 0.26% and c by 0.49%.", "The integral of the spin density's size, which is 0.25 μB per atom, changes by −3.92% when squeezed and by +4.11% when stretched, so d ln m/d ln V is 2.01."]}, "run_times": {"this_property": ["r²SCAN relaxation in a fixed cell, 7 runs (9 atoms, 833 k-points, spin-polarised): from 8 s to 26 s (both of those: 1 step) on 16 vCPUs, summing to 1.9 min."]}}